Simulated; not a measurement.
{"formula": "Ti2Co4Ga3", "space_group": "P-3m1", "property": "orbital make-up of the electronic states", "method": {"name": "r²SCAN, with Löwdin's projections of the states", "program": "our DFT code", "known_error": "In our tests on 61 crystals, our DFT code and VASP agreed within 0.05 eV on a centre and 1 point on a share nine times in ten, but another choice of orbitals often changes a share by 10 to 60% of itself, and typically moves a centre by 0.1 eV, or by 0.3 for an early metal's d and 0.7 for a metal's p."}, "notes": ["Our DFT code projects the states on free atoms' orbitals, made orthogonal by Löwdin's method, and our own script averages over energy, so counts and shares are approximate.", "A shell's centre is the mean energy of the middle 80% of its filled states, over all its element's atoms, and its marks are the means around their 10% and 90% points. Its count includes its share of the bonds, so a formally empty shell has one too.", "Energies are from the Fermi level, and states are counted down to −12 eV, or −17 for Ti 3d, Ga 4s and Ga 4p. A shell may have gaps between its marks, so its centre is a mean and needn't be a level. Weight in a distant band can pull a mark far out, and the centre too.", "Densities of states are of both spins, and are converged to about 5%, except beside narrow peaks and in dips. Those at the Fermi level are averaged over about 0.1 eV, so beside a steep edge they take in its tail.", "The rest of the states lies in shells that aren't named, such as most elements' outer s, or in no orbital, as between the atoms. Most metals' empty p shells aren't projected on, so their neighbours' counts and shares take in part of that weight.", "The remaining notes are on the crystal's structure and ground state.", "r²SCAN puts the magnetic metals Cr, Fe and Co too low in energy beside many of their compounds, so one that has been made can seem unstable, most of all where that element is among its competing phases.", "r²SCAN can give a metal moments that are too large, or that the real one lacks, and can choose the wrong order."], "caution": "The crystal's structure or ground state is in some doubt; see the notes after the results.", "structure": {"cell": {"a": 4.176, "c": 7.633}, "sites": [["Ti", "2d", "1/3", "2/3", 0.2122], ["Co", "2c", 0, 0, 0.3453], ["Co", "2d", "1/3", "2/3", 0.8914], ["Ga", "1a", 0, 0, 0], ["Ga", "2d", "1/3", "2/3", 0.5772]], "relaxed_in": "r²SCAN", "starting_structure": "a calculated one from the Alexandria database"}, "values": {"filled_shells": {"Ti 3d": {"electrons_per_atom": 3.0, "centre_eV": -2.47, "lower_mark_eV": -5.4, "upper_mark_eV": -0.7}, "Co 3d": {"electrons_per_atom": 7.8, "centre_eV": -2.56, "lower_mark_eV": -4.2, "upper_mark_eV": -1.2}, "Ga 4s": {"electrons_per_atom": 1.1, "centre_eV": -7.86, "lower_mark_eV": -10.3, "upper_mark_eV": -3.6}, "Ga 4p": {"electrons_per_atom": 2.6, "centre_eV": -4.06, "lower_mark_eV": -7.8, "upper_mark_eV": -1.3}}, "states_at_the_fermi_level_per_eV_per_atom": 0.35, "mean_states_per_eV_per_atom_in_ranges_from_the_fermi_level": {"−1.5 to 0 eV": 0.61, "−0.3 to 0 eV": 0.23, "0 to 0.3 eV": 0.52, "0 to 1.5 eV": 0.84}, "shares_at_the_fermi_level_percent": {"Co 3d": 40, "Ti 3d": 38, "Ga 4p": 12, "Ga 4s": 2, "the rest": 7}, "states_at_the_fermi_level_per_eV_per_atom_of_its_element": {"Ti 3d": 0.6, "Co 3d": 0.32, "Ga 4s": 0.018, "Ga 4p": 0.13}}, "ground_state": {"method": "r²SCAN", "program": "our DFT code", "energy_above_hull_meV_per_atom": 80, "magnetic_order": "ferromagnetic", "kind_of_order_is_decided_in_this_method": false}, "notes_on_the_results": {"notes": ["Within 1.5 eV of the Fermi level the density of states, per eV and atom and averaged over about 0.1 eV, is highest (1.58) at +1.30 eV. Within 1.5 eV of the Fermi level it is lowest (0.21) at −0.25 eV.", "The remaining notes are on the crystal's structure and ground state.", "The crystal's relaxation began in space group C2/m with 9 atoms in the primitive cell, and ended within 0.03 Å of the higher symmetry of space group P-3m1.", "The magnetic order is undecided, since the lowest states are too close to rank with confidence."]}, "run_times": {"this_property": ["Our DFT code, r²SCAN single point with density of states (9 atoms, 500 k-points, 2,916-point k-mesh for the density of states, spin-polarised): 95 s on 16 vCPUs (AMD EPYC)."]}}